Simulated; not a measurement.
{"formula": "SnPo", "space_group": "R3m", "property": "electric field gradients and quadrupole couplings", "method": {"name": "r²SCAN+rVV10", "program": "dft", "known_error": "These runs use's own PAW data, which differ from the ground state's."}, "notes": ["The gradients are for atoms at rest. Vzz is the tensor's principal value of largest size.", "Spin–orbit coupling is left out, which can move the gradients at and beside Sn and Po. In our tests it moved some heavy elements' by next to nothing, and Bi's in Bi₂Se₃ by over half.", "We haven't compared a gradient at Po with measurement, so the known error doesn't cover it.", "The remaining notes are on the crystal's structure and ground state.", "Nearly all the compounds of Po from which the hull is built are copies of like elements' compounds, so a missing competing phase is likelier than usual.", "Without spin–orbit coupling, the gap in r²SCAN+rVV10 of a compound of Pb, Bi or Po can be far wider than the real one, as it is in PbTe and Bi₂Te₃.", "With spin–orbit coupling a gap in r²SCAN+rVV10 is usually too narrow, so it needn't be nearer the real one than the gap without."], "caution": "The crystal's structure or ground state is in some doubt; see the notes after the results.", "structure": {"cell": {"a": 4.559, "c": 11.433}, "sites": [["Sn", "3a", 0, 0, 0], ["Po", "3a", 0, 0, 0.4801]], "relaxed_in": "r²SCAN+rVV10", "starting_structure": "a guess, made by putting other elements into another crystal's structure, with its cell estimated from like compounds, by learned potentials and a fit to DFT's volumes"}, "values": {"sites": {"Sn": {"Vzz_1e21_V_per_m2": -1.54, "asymmetry": 0.0}, "Po": {"Vzz_1e21_V_per_m2": -2.11, "asymmetry": 0.0, "Vzz_axis": "along c"}}}, "ground_state": {"method": "r²SCAN+rVV10", "program": "dft", "energy_above_hull_meV_per_atom": 0, "magnetic_order": "none"}, "notes_on_the_results": {"notes": ["By Löwdin's projections in the DFT code, Po's p orbital along the axis of Vzz holds 1.40 electrons, and the two across it 1.38 each on average. These counts move charge from anions to cations, so they compare only between sites with like neighbours, and to about 0.03 electron. In our tests an imbalance of under 0.2 electron followed the gradient poorly.", "The remaining notes are on the crystal's structure and ground state.", "The crystal's strongest bonds, judged by their lengths, formed layers before its relaxation, and now form a three-dimensional network."]}, "run_times": {"this_property": ["r²SCAN+rVV10 single point with electric field gradients (2 atoms, 25×25×25 k-mesh): 56 s on 4 vCPUs (Intel Xeon).", "r²SCAN+rVV10 single point with electric field gradients on a coarser k-mesh as a check (2 atoms, 18×18×18 k-mesh): 22 s on 4 vCPUs (Intel Xeon).", "r²SCAN+rVV10 single point (2 atoms, 8×8×8 k-mesh): 10 s on 4 vCPUs (Intel Xeon).", "Together these used 5.9 vCPU-minutes."]}}